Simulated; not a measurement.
{"formula": "Ti3AuAl2", "space_group": "Cmmm", "property": "relaxed structure and formation energy", "method": {"name": "r²SCAN", "program": "our DFT code", "known_error": "On alloys and other crystals with few anions or none in our tests, it missed measured formation enthalpies by 0.05 eV per atom and volumes by 1.5% on average. Its competing phases and elements may have used any of our builds. Put on one zero, their energies agreed within 0.13 meV per atom in nine of ten, but about one magnetic run in fifty ended in another state."}, "notes": ["A learned potential took the relaxation's first steps, and DFT finished it. No distortion of lower symmetry was looked for, except any that an order of spins or orbitals brings, so the crystal may be unstable against one.", "The values with spin–orbit coupling rest on a further run, with no atom moved and the spins started along c. All the others leave it out. In our tests on six compounds, our DFT code and VASP differed by 0.01 eV per atom on average in the coupling's effect on the formation energy.", "The hull is built from a list of measured and predicted phases of these elements, in the same method. Most of those were relaxed by a learned potential and then loosely by DFT, which in a few left the potential's cell as it was.", "In our tests the cohesive energies of 22 transition metals missed by 0.4 eV per atom on average, and a compound carries its elements' errors in proportion.", "The states at the Fermi level are averaged over about 0.1 eV.", "A label such as Ti1 counts that element's sites, in the structure's order.", "The formation energy is relative to ω-Ti (lower in r²SCAN than its usual form), fcc Au and fcc Al.", "Our list of phases has no other structure of this formula, so none was compared.", "r²SCAN can give a metal moments that are too large, or that the real one lacks, and can choose the wrong order."], "values": {"formation_energy_eV_per_atom": -0.501, "energy_above_hull_meV_per_atom": 0, "cohesive_energy_eV_per_atom": 4.61, "band_gap_eV": 0.0, "states_at_fermi_level_per_eV_per_atom": 0.52, "unenhanced_sommerfeld_coefficient_mJ_per_K2_per_mol_of_atoms": 1.23, "density_g_per_cm3": 6.68, "volume_Å3_per_atom": 16.36, "magnetic_order": "antiferromagnetic", "kind_of_order_is_decided_in_this_method": true, "net_moment_μB_per_formula_unit": 0.0, "formation_energy_with_spin_orbit_eV_per_atom": -0.519, "band_gap_with_spin_orbit_eV": 0.0, "states_at_fermi_level_with_spin_orbit_per_eV_per_atom": 0.52, "dimensions_of_bonding": 3, "is_polar": false, "nearest_neighbours_Å": {"Au–Al": 2.74, "Ti–Ti": 2.74}, "neighbours": {"Ti1": "4 Ti at 2.80 Å, 4 Al at 2.86 Å and 4 Au at 2.88 Å [cuboctahedron]", "Ti2": "4 Ti (2 at 2.74 and 2 at 2.80 Å), 6 Al (4 at 2.89 and 2 at 2.91 Å) and 2 Au at 2.91 Å [cuboctahedron]", "Au": "4 Al at 2.74 Å and 8 Ti (4 at 2.88 and 4 at 2.91 Å) [cuboctahedron]", "Al": "2 Au at 2.74 Å, 8 Ti (2 at 2.86, 4 at 2.89 and 2 at 2.91 Å) and 2 Al at 2.86 Å [cuboctahedron]"}, "shortest_distances_of_other_pairs_Å": {"Au–Au": 3.92}, "lowest_mixture_of_other_formulas": [{"formula": "Ti6AuAl5", "space_group": "P2/m", "share_of_atoms": 0.5, "formation_energy_eV_per_atom": -0.478, "structure_is_by_analogy": true}, {"formula": "Ti2AuAl", "space_group": "P4/mmm", "share_of_atoms": 0.5, "formation_energy_eV_per_atom": -0.519, "structure_is_from": "OQMD"}], "energy_above_that_mixture_meV_per_atom": -3}, "structure": {"cell": {"a": 3.922, "b": 11.832, "c": 4.229}, "sites": [["Ti", "2a", 0, 0, 0], ["Ti", "4i", 0, 0.331, 0], ["Au", "2c", 0.5, 0, 0.5], ["Al", "4j", 0, 0.1622, 0.5]], "relaxed_in": "r²SCAN", "before_relaxation": {"source": "a calculated one from the Open Quantum Materials Database", "space_group": "Cmmm", "cell": {"a": 3.917, "b": 11.826, "c": 4.203}, "sites": [["Ti", "2a", 0, 0, 0], ["Ti", "4i", 0, 0.3296, 0], ["Au", "2c", 0.5, 0, 0.5], ["Al", "4j", 0, 0.1633, 0.5]]}}, "notes_on_the_results": {"notes": ["The relaxed crystal is itself among the listed phases, one from OQMD."]}, "run_times": {"relaxation_and_ground_state": ["The learned potential PET-MAD, first guess at the structure, which DFT may not use (6 atoms): 15 s on 4 vCPUs (Intel Xeon).", "Our DFT code, r²SCAN single point, 9 runs (6 atoms): from 8 s (120 k-points, spin-polarised) to 28 s (864 k-points, spin-polarised) on 4 vCPUs (AMD EPYC), summing to 2.5 min.", "Our DFT code, r²SCAN single point, 11 runs (12 atoms, spin-polarised): from 6 s (240 k-points, light settings) to 18 s (432 k-points) on 16 vCPUs (AMD EPYC), summing to 2.3 min.", "Our DFT code, r²SCAN relaxation, 5 runs (spin-polarised): from 16 s (6 atoms, 400 k-points, 6 steps) to 27 s (12 atoms, 432 k-points, 4 steps) on 16 vCPUs (AMD EPYC), summing to 96 s.", "Our DFT code, r²SCAN single point with band energies (12 atoms, 432 k-points, bands at 217 k-points, spin-polarised): 33 s on 16 vCPUs (AMD EPYC).", "Our DFT code, r²SCAN single point with density of states (12 atoms, 96 k-points, 768-point k-mesh for the density of states, spin-polarised): 15 s on 16 vCPUs (AMD EPYC).", "Our DFT code, r²SCAN+SOC single point with density of states (12 atoms, 96 k-points, 768-point k-mesh for the density of states): 38 s on 16 vCPUs (AMD EPYC).", "Together these used 96 vCPU-minutes."]}}